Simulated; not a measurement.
{"formula": "Ca3ZnIn3Ge2", "space_group": "P-62m", "property": "electric field gradients and quadrupole couplings", "method": {"name": "r²SCAN", "program": "dft", "known_error": "In our tests on 74 crystals, 83 quadrupole couplings of various elements lay typically 10% from the measured ones, and within 25% four times in five, though small ones can be far off."}, "notes": ["The gradients are for atoms at rest. Vzz is the tensor's principal value of largest size. A coupling is the size of eQVzz/h, for the isotope's tabulated quadrupole moment Q (Stone, IAEA, INDC(NDS)-0833, 2021).", "Spin–orbit coupling is left out, which can move the gradients at and beside In. In our tests it moved some heavy elements' by next to nothing, and Bi's in Bi₂Se₃ by over half."], "caution": "Some of these results are doubtful; see the notes after them.", "structure": {"cell": {"a": 7.427, "c": 4.444}, "sites": [["Ca", "3f", 0.4143, 0, 0], ["Zn", "1a", 0, 0, 0], ["In", "3g", 0.7512, 0, 0.5], ["Ge", "2d", "1/3", "2/3", 0.5]], "relaxed_in": "r²SCAN", "starting_structure": "a calculated one from the Alexandria database"}, "values": {"sites": {"Ca": {"Vzz_1e21_V_per_m2": 1.08, "asymmetry": 0.77, "isotope": "43Ca", "quadrupole_coupling_size_MHz": 1.07, "highest_NQR_line_MHz": 0.214}, "Zn": {"Vzz_1e21_V_per_m2": -0.33, "asymmetry": 0.0, "isotope": "67Zn", "quadrupole_coupling_size_MHz": 0.977, "highest_NQR_line_MHz": 0.293}, "In": {"Vzz_1e21_V_per_m2": -4.87, "asymmetry": 0.08, "Vzz_axis": "along c", "isotope": "115In", "quadrupole_coupling_size_MHz": 91.0, "highest_NQR_line_MHz": 15.2}, "Ge": {"Vzz_1e21_V_per_m2": -13.9, "asymmetry": 0.0, "isotope": "73Ge", "quadrupole_coupling_size_MHz": 65.8, "highest_NQR_line_MHz": 11.0}}}, "ground_state": {"method": "r²SCAN", "program": "dft", "energy_above_hull_meV_per_atom": 36, "magnetic_order": "none"}, "notes_on_the_results": {"notes": ["By Löwdin's projections, In's p orbital along the axis of Vzz holds 0.95 electrons, and the two across it 0.70 each on average. These counts move charge from anions to cations, so they compare only between sites with like neighbours, and to about 0.03 electron. In our tests such counts followed large changes of a gradient, but not always those of about 10%.", "At Ca, Zn and Ge, a coarser mesh of k-points may change the gradient by up to a quarter, or by 0.04 × 10²¹ V/m² where it is small."]}, "run_times": {"this_property": ["r²SCAN single point with electric field gradients (9 atoms, 2,299 k-points): 20 s on 16 vCPUs (AMD EPYC).", "r²SCAN single point with electric field gradients (9 atoms, 1,134 k-points): 38 s on 4 vCPUs (AMD EPYC).", "r²SCAN single point (9 atoms, 539 k-points): 31 s on 4 vCPUs (AMD EPYC).", "Together these used 9.9 vCPU-minutes."]}}